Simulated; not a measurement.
{"formula": "Sr3Ni4Ga2", "space_group": "C2/m", "property": "electric field gradients and quadrupole couplings", "method": {"name": "r²SCAN", "program": "our DFT code", "known_error": "In our tests on 74 crystals, 83 quadrupole couplings of various elements lay typically 10% from the measured ones, and within 25% four times in five, though small ones can be far off."}, "notes": ["The gradients are for atoms at rest. Vzz is the tensor's principal value of largest size. A coupling is the size of eQVzz/h, for the isotope's tabulated quadrupole moment Q (Stone, IAEA, INDC(NDS)-0833, 2021). A site's number counts its element's sites in the structure's order."], "caution": "Some of these results are doubtful; see the notes after them.", "structure": {"cell": {"a": 10.903, "b": 4.145, "c": 8.513, "beta": 102.27}, "sites": [["Sr", "2a", 0, 0, 0], ["Sr", "4i", 0.3808, 0, 0.616], ["Ni", "4i", 0.1012, 0, 0.6594], ["Ni", "4i", 0.2535, 0, 0.9188], ["Ga", "4i", 0.318, 0, 0.2113]], "relaxed_in": "r²SCAN", "starting_structure": "a calculated one from the Open Quantum Materials Database"}, "values": {"sites": {"Sr1": {"Vzz_1e21_V_per_m2": -11.1, "asymmetry": 0.15, "isotope": "87Sr", "quadrupole_coupling_size_MHz": 81.6, "highest_NQR_line_MHz": 13.6}, "Sr2": {"Vzz_1e21_V_per_m2": -5.3, "asymmetry": 0.43, "isotope": "87Sr", "quadrupole_coupling_size_MHz": 39.1, "highest_NQR_line_MHz": 6.42}, "Ni1": {"Vzz_1e21_V_per_m2": -2.78, "asymmetry": 0.78, "isotope": "61Ni", "quadrupole_coupling_size_MHz": 10.9, "highest_NQR_line_MHz": 5.98}, "Ni2": {"Vzz_1e21_V_per_m2": 3.09, "asymmetry": 0.02, "isotope": "61Ni", "quadrupole_coupling_size_MHz": 12.1, "highest_NQR_line_MHz": 6.05}, "Ga": {"Vzz_1e21_V_per_m2": 9.8, "asymmetry": 0.29, "Vzz_axis": "at 85° to its shortest bond (to Ni)", "isotope": "69Ga", "quadrupole_coupling_size_MHz": 40.5, "highest_NQR_line_MHz": 20.5}}}, "ground_state": {"method": "r²SCAN", "program": "our DFT code", "energy_above_hull_meV_per_atom": 40, "magnetic_order": "none"}, "notes_on_the_results": {"notes": ["By Löwdin's projections, Ga's p orbital along the axis of Vzz holds 0.85 electrons, and the two across it 0.90 each on average. These counts move charge from anions to cations, so they compare only between sites with like neighbours, and to about 0.03 electron. In our tests an imbalance of under 0.2 electron followed the gradient poorly.", "The gradient at Ni1 and Ni2 is less sure than the known error says. In our repeats of gradients over 0.3 × 10²¹ V/m² that passed our other checks, our DFT code's and VASP's sizes differed by over a quarter at 17 of 48 sites of Ni and 12 of 44 of Ir, against 4% of all others.", "At Sr1, Sr2, Ni1 and Ni2, a coarser mesh of k-points may change the gradient by up to a quarter, or by 0.04 × 10²¹ V/m² where it is small."]}, "run_times": {"this_property": ["Our DFT code, r²SCAN single point with electric field gradients, 2 runs (9 atoms): 22 s (1,176 k-points) and 50 s (2,430 k-points) on 16 vCPUs (AMD EPYC).", "Our DFT code, r²SCAN single point (9 atoms, 480 k-points): 14 s on 16 vCPUs (Intel Xeon).", "Together these used 23 vCPU-minutes."]}}